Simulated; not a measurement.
{"formula": "SrSc2O4", "space_group": "Pnma", "property": "point defect", "of": {"defect": "F on O's site", "site": ["O", "4c", 0.3835, 0.25, 0.5205]}, "method": {"name": "HSE06 supercell at one k-point, with the atoms held where r²SCAN left them after a search in PBEsol, and corrected for its size", "program": "VASP 6.6.1, with our DFT code for the band gap and the permittivities, and pydefect 0.10.1 for the correction"}, "notes": ["Only the nearest neighbours are listed, so longer bonds may be left out.", "The remaining notes are on the crystal's structure and ground state.", "The gap in r²SCAN is typically 20 to 30% too narrow, by our tests."], "caution": "Some of these results are doubtful; see the notes after them.", "values": {"host_band_gap_eV": 5.15, "stable_charges": [1, 0], "further_charges_may_be_stable": true, "transition_levels": [{"charges": "+1/0", "above_valence_band_eV": 5.12, "below_conduction_band_eV": 0.04, "kind": "shallow donor"}]}, "structure": {"cell": {"a": 9.696, "b": 3.186, "c": 11.295}, "sites": [["Sr", "4c", 0.2447, 0.25, 0.1537], ["Sc", "4c", 0.0697, 0.25, 0.39], ["Sc", "4c", 0.0787, 0.25, 0.8939], ["O", "4c", 0.0745, 0.25, 0.5737], ["O", "4c", 0.2925, 0.25, 0.8403], ["O", "4c", 0.3835, 0.25, 0.5205], ["O", "4c", 0.4782, 0.25, 0.2834]], "relaxed_in": "r²SCAN", "starting_structure": "a calculated one from the Alexandria database"}, "ground_state": {"method": "r²SCAN", "program": "our DFT code", "energy_above_hull_meV_per_atom": 0, "magnetic_order": "none"}, "notes_on_the_results": {"notes": ["Charges from +1 to −1 were calculated, in a supercell of 84 atoms whose images lie 9.6 Å apart. There, at one mean-value k-point, away from Γ, VASP relaxed twelve defect structures with PBEsol, and then, with r²SCAN, the best at each charge that the defect held. A relaxation stops, often at its first step in the second functional, once it is predicted to gain under 4 meV more in the first or 8 meV in the second, and that gain is counted. One that runs out of steps may have up to 50 meV left. The size correction (after Kumagai and Oba) uses a static permittivity of 16 to 21 by axis. Of three sites it is on the one that is lowest at a charge of +1, by 0.08 and 0.25 eV in PBEsol. Its other charges were started only there, and on another site its levels may differ. Of the four sites that O has, only three were calculated.", "VASP then ran HSE06 on two of the defect's structures and on the perfect cell, with the atoms held. Those are the states that were stable in r²SCAN or might become so, and the hybrid hasn't tested any other charge. The valence-band top is the perfect cell's highest level, moved by r²SCAN's step from its k-point to the true top, and the gap of 5.2 eV is HSE06's by our DFT code.", "As the Fermi level rises through the gap, the defect's charge goes from +1 to 0. (+1/0) is shallow: no deeper state of its electron was found, and a hydrogen-like model with a calculated band mass of 0.86 free-electron masses binds it by roughly 0.035 eV. No negative state was found to be stable in the gap (but no starting structure put a second electron into the first one's distortion).", "Counting from the valence-band top, the study from r²SCAN's energies, in the same gap, has (+1/0) at 5.04 eV. That study's energy at a charge of 0 isn't plain r²SCAN's, whose self-interaction tends to spread a carrier. The trapped electron's energy is taken from its orbital, as calculated in the same structure without that carrier.", "At a charge of +1, it has 3 Sc at 2.30 to 2.33 Å and 2 Sr at 2.52 Å, where O had 3 Sc at 2.13 to 2.17 Å and 2 Sr at 2.52 Å.", "At a charge of 0, HSE06 leaves a force of 0.8 eV/Å, net of any in the perfect cell, on an atom of a localised state that misses being stable by 0.33 eV, so that state might gain up to some tenths of an eV by relaxing.", "At a charge of −1 the extra electrons spread widely from each of the search's usual starting structures that settled in PBEsol, whose conduction band lies too low. So four distorted starting structures were relaxed again at a k-point where that band lies 0.66 eV higher. None gave a settled structure with those electrons localised in the gap. A DX centre isn't ruled out.", "A shallow level's depth isn't the hybrid's own, since the model takes its mass and permittivity from the study in r²SCAN. HSE06 often makes so wide a gap too narrow, by a few tenths of an eV or, in the widest, by over 2 eV, so levels may lie further from one edge or both than is given, and one just inside the true gap may be missed.", "The remaining notes are on the crystal's structure and ground state.", "Only estimates put some other structures of this formula higher, so one may still be lower. They rest partly on a stored DFT result in ABINIT's r²SCAN, shifted by a fit to the scale of our DFT code's r²SCAN, and partly on a structure that a learned potential relaxed, and DFT didn't."], "on_the_method": {"known_error": "Twenty donors' levels were 0.13 eV from measured ones on average, but the eight deeper than 0.1 eV were 0.3 off and the worst 1.2."}}, "run_times": {"this_property": ["Our DFT code, r²SCAN single point (28 atoms, 24 k-points): 12 s on 4 vCPUs (AMD EPYC).", "Our DFT code, HSE06 single point with band energies (28 atoms, 24 k-points, bands at 1 k-point): 1.9 min on 16 vCPUs (AMD EPYC).", "Our DFT code, r²SCAN single point with band energies (28 atoms, 81 k-points, bands at 4 k-points): 7 s on 16 vCPUs (AMD EPYC).", "Our DFT code, r²SCAN DFPT Γ-point phonons, permittivity and Born charges with their ground state (28 atoms, 24 k-points, further k-points of its own for the field's response): 60 s on 16 vCPUs (AMD EPYC).", "pydefect, finite-size charge corrections, 18 runs: 2 to 5 s each on 4 vCPUs (AMD EPYC), summing to 55 s.", "Its runs, timed or not, include those on the perfect crystal, and the semilocal search for the defect's structures."]}}